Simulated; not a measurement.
{"material": "ErSi on BP(001)", "family": "semiconductors under one contact", "design": {"semiconductor": "BP", "face": "(001)", "contact": "ErSi"}, "name": "ErSi on BP(001)", "semiconductor": "BP", "semiconductor_face": "(001)", "contact": "ErSi", "contact_structure": "CrB type", "contact_space_group": "Cmcm", "spin": "none, so any magnetic order is left out", "terminating_element": null, "segregated_element": null, "method": "Periodic cells of alternating semiconductor and contact, each with two interfaces and its own orientation of the contact, which takes the strain. The learned potential PET-MAD chose each cell's endings and arrangement. Our DFT code then relaxed all but the semiconductor's middle in r²SCAN (PAW, 480 eV). A barrier joins r²SCAN's Fermi level to the bulk's HSE06 band edges through the electrostatic potential in that middle, with spin–orbit coupling in the valence edge. It and the interface energy are means of the cell's two interfaces. The interface energy is against the bulk semiconductor and the strained contact, whose strain energy is the learned potential's, at the chemical potentials given, which are in the middle of any range that is left free, and against the pure element for any added atoms. That with no reservoir has each cell at the potentials that favour it least, of those that the two crystals allow. A relaxation has settled once its forces are under 0.12 eV/Å and the next step promises under 0.03 eV, or once they are under 0.35 eV/Å and two steps have gained under 0.03 eV.", "check_against_measurements": {"summary": "The calculated electron barriers were compared with 84 published values, for cleanly laid metals and a few silicides on 16 semiconductors, and their difference between two semiconductors under one contact was 0.42 eV off (root mean square), or 0.38 eV without two partly finished cases. Diamond, SiC, GaN and ZnO were then set aside, as their barriers had been 0.6 to 1.2 eV off in separate checks of changing the contact, and on the other eleven it was 0.30 eV off, against 0.58 eV for predicting none, with barriers that were 0.16 eV too low on average, and nearly 0.4 eV on ZnS, ZnTe and CdTe. The difference between two contacts on one III–V crystal was worse than predicting none, and so was that between two nitrides or other such compounds on Si or Ge. On Ge, counting a later comparison, six of the seven contacts that were calculated under 0.35 eV measure 0.49 to 0.60. The ordered alloys, InAs, GaSb, AlSb, AlP, BP, BAs, BeTe, CdSe, the polar faces of CdS, compound contacts on any of these but Si and Ge, hole barriers, interface energies and the effect of changing the face are unchecked.", "properties": {"electron barrier": {"bar": "missed, with an error in a change of 0.42 eV, against a bar of 0.40 and 1.50 for predicting no change, once two partly finished cases are counted", "least_change_taken_as_resolved": "0.45 eV"}}, "failed": {"a barrier's change between two contacts on one III–V crystal": "an error in a change of 0.22 eV, against a bar of 0.40 and 0.17 for predicting no change", "a barrier's change between two nitrides or other such compounds on Si or Ge": "an error in a change of 0.36 eV, against a bar of 0.40 and 0.26 for predicting no change"}}, "known_limit": "Where our DFT code holds a lanthanide's 4f shell in the core, it uses pslibrary's PAW files with an added f projector. That projector was set by agreement with VASP, so a repeat in VASP isn't wholly independent.", "notes": ["the 4f electrons of Er are held in the core, as for a trivalent atom", "every interface is clean and at 0 K; the search lets the outer 3 to 4 Å of each crystal mix, which for a reactive metal can take up most or all of the contact, as that may be only 11 Å thick", "the search is short and can miss the lowest arrangement, and the barriers have no image lowering or band bending", "the k-mesh is shifted to leave out the zone's centre, so states at a band's very edge aren't sampled; a negative barrier means that the Fermi level lies in the band, and its size is rough", "VASP supplied the band edges' small steps from the k-mesh to the true extrema, and the spin–orbit shift", "the learned potential was given Y in place of Er"], "caution": "Some of these results are doubtful; see the notes after them.", "electron_barrier_eV": 0.87, "hole_barrier_eV": 1.08, "hse06_band_gap_eV": 1.95, "interface_energy_J_per_m2": 0.71, "interface_energy_with_no_reservoir_J_per_m2": 1.65, "values_are": "means over the cells", "cells_without_a_result": 0, "barrier_standard_error_eV": 0.22, "barrier_standard_error_is": "from these cells' scatter", "chemical_potentials_against_the_elements_eV": {"B": -0.48, "P": -0.48, "Er": -0.9, "Si": -0.9}, "cells": [{"contact_face": "(110)", "contact_strains_percent": [2.5, -5.9], "area_angstrom2": 61.6, "formula": "B54Er23P61Si18", "electron_barrier_eV": 0.65, "hole_barrier_eV": 1.3, "interface_energy_J_per_m2": 0.66, "k_mesh": [4, 4, 1], "largest_force_eV_per_angstrom": 0.082, "relaxation_settled": true, "thickest_mixed_layer_angstrom": 0.0, "contact_atoms": 41, "contact_atoms_over_3.6_angstrom_from_the_semiconductors": 29, "structure_from_the_learned_potential": {"lattice_angstrom": [[6.409, 0.0, 0.0], [0.0, 9.614, 0.0], [2.48, -2.289, 36.728]], "species": ["Si", "Si", "Si", "Si", "Si", "Si", "Er", "Er", "Er", "Er", "Er", "P", "P", "P", "P", "P", "P", "B", "B", "B", "B", "B", "B", "P", "P", "P", "P", "P", "P", "B", "B", "B", "B", "B", "B", "P", "P", "P", "P", "P", "P", "B", "B", "B", "B", "B", "B", "P", "P", "P", "P", "P", "P", "B", "B", "B", "B", "B", "B", "P", "P", "P", "P", "P", "P", "B", "B", "B", "B", "B", "B", "P", "P", "P", "P", "P", "P", "B", "B", "B", "B", "B", "B", "P", "P", "P", "P", "P", "P", "B", "B", "B", "B", "B", "B", "P", "P", "P", "P", "P", "P", "B", "B", "B", "B", "B", "B", "P", "P", "P", "P", "P", "P", "B", "B", "B", "B", "B", "B", "P", "P", "P", "P", "P", "P", "P", "Er", "Er", "Er", "Er", "Er", "Er", "Si", "Si", "Si", "Si", "Si", "Si", "Er", "Er", "Er", "Er", "Er", "Er", "Si", "Si", "Si", "Si", "Si", "Si", "Er", "Er", "Er", "Er", "Er", "Er"], "cartesian_positions_angstrom": [[2.704, 8.825, -14.434], [4.798, 5.6, -14.382], [0.615, 2.424, -14.297], [0.531, -0.014, -13.916], [2.547, 6.454, -13.896], [4.735, 3.159, -13.801], [4.847, 7.983, -12.78], [2.836, 1.399, -12.412], [0.354, 4.906, -12.401], [3.418, 5.038, -11.608], [6.213, 1.387, -11.557], [1.626, 3.2, -10.372], [1.582, 6.83, -10.249], [1.616, 9.172, -10.246], [4.82, 3.227, -10.228], [4.729, 9.191, -10.174], [4.87, 6.819, -10.162], [0.031, 3.199, -9.119], [3.199, 3.219, -9.114], [6.408, 9.529, -9.08], [3.202, 6.491, -9.073], [3.155, 9.51, -9.039], [0.046, 6.509, -9.036], [3.196, 1.579, -8.002], [0.02, 4.83, -7.998], [0.017, 1.578, -7.99], [3.194, 4.833, -7.984], [0.007, 8.023, -7.832], [3.191, 8.0, -7.829], [4.807, 1.591, -6.853], [4.814, 4.819, -6.852], [1.608, 1.588, -6.834], [1.603, 4.824, -6.829], [4.805, 8.011, -6.741], [1.599, 8.013, -6.725], [1.604, 3.205, -5.699], [1.597, 6.394, -5.644], [1.61, 0.017, -5.646], [4.808, 3.205, -5.711], [4.809, 6.39, -5.657], [4.806, 0.018, -5.658], [3.209, 0.01, -4.523], [3.207, 3.205, -4.553], [3.206, 6.401, -4.526], [6.41, 0.01, -4.527], [6.409, 3.204, -4.554], [6.406, 6.4, -4.522], [3.205, 1.602, -3.399], [3.205, 4.807, -3.399], [3.205, 8.012, -3.399], [6.409, 1.602, -3.399], [6.409, 4.807, -3.399], [6.409, 8.012, -3.399], [4.807, 8.012, -2.266], [4.807, 1.602, -2.266], [4.807, 4.807, -2.266], [1.602, 8.012, -2.266], [1.602, 1.602, -2.266], [1.602, 4.807, -2.266], [4.807, 9.614, -1.133], [4.807, 3.205, -1.133], [4.807, 6.409, -1.133], [1.602, 9.614, -1.133], [1.602, 3.205, -1.133], [1.602, 6.409, -1.133], [0.0, 6.409, 0.0], [0.0, 0.0, 0.0], [0.0, 3.205, 0.0], [3.205, 6.409, 0.0], [3.205, 0.0, 0.0], [3.205, 3.205, 0.0], [0.0, 8.012, 1.133], [0.0, 1.602, 1.133], [0.0, 4.807, 1.133], [3.205, 8.012, 1.133], [3.205, 1.602, 1.133], [3.205, 4.807, 1.133], [1.602, 4.807, 2.266], [1.602, 8.012, 2.266], [1.602, 1.602, 2.266], [4.807, 4.807, 2.266], [4.807, 8.012, 2.266], [4.807, 1.602, 2.266], [1.602, 6.409, 3.399], [1.602, 0.0, 3.399], [1.602, 3.205, 3.399], [4.807, 6.409, 3.399], [4.807, 0.0, 3.399], [4.807, 3.205, 3.399], [3.199, 3.202, 4.534], [3.2, 6.411, 4.528], [3.199, -0.001, 4.54], [0.006, 3.205, 4.54], [0.005, 6.409, 4.53], [0.006, 0.002, 4.534], [3.195, 4.812, 5.655], [3.194, 8.003, 5.673], [3.192, 1.602, 5.678], [0.008, 4.813, 5.672], [0.007, 8.007, 5.657], [0.01, 1.601, 5.678], [4.792, 4.818, 6.773], [4.817, 8.001, 6.775], [4.805, 1.602, 6.789], [1.617, 4.817, 6.822], [1.587, 7.998, 6.824], [1.601, 1.602, 6.852], [4.798, 3.22, 7.892], [4.807, 9.598, 7.895], [4.806, 6.409, 7.904], [1.606, 3.239, 7.981], [1.597, 9.578, 7.981], [1.602, 6.406, 7.983], [6.366, 3.284, 9.054], [3.24, 9.539, 9.068], [6.368, 9.585, 9.077], [3.245, 3.228, 9.086], [3.241, 6.465, 9.095], [6.371, 6.351, 9.097], [6.246, 1.682, 10.1], [3.356, 1.518, 10.14], [3.367, 4.895, 10.194], [6.253, 7.921, 10.199], [3.393, 8.036, 10.377], [6.212, 4.777, 10.377], [1.579, 1.63, 11.326], [1.604, 6.404, 11.837], [5.815, 0.024, 12.144], [3.8, 3.199, 12.157], [4.822, 6.463, 12.87], [2.692, 9.576, 13.169], [0.535, 3.328, 13.175], [2.766, 4.919, 14.232], [0.642, 8.029, 14.241], [4.898, 1.645, 14.312], [0.502, 5.68, 14.786], [4.828, 8.762, 14.827], [2.67, 2.421, 14.869], [2.778, 7.213, 16.019], [4.903, 4.029, 16.006], [0.636, 0.793, 16.022], [1.715, 4.121, 17.07], [3.868, 0.874, 17.092], [6.006, 7.304, 17.098], [6.102, 2.475, 18.291], [1.829, 8.886, 18.299], [3.963, 5.677, 18.283], [6.019, 0.076, 18.875], [1.737, 6.483, 18.856], [3.868, 3.256, 18.852], [3.983, 8.063, 20.044], [6.108, 4.847, 20.048], [1.842, 1.634, 20.084], [2.907, 4.936, 21.077], [5.062, 1.742, 21.16], [0.813, 8.152, 21.152]]}, "structure_relaxed_in_r2scan": {"lattice_angstrom": [[6.409, 0.0, 0.0], [0.0, 9.614, 0.0], [2.516, -2.253, 36.388]], "species": ["Si", "Si", "Si", "Si", "Si", "Si", "Er", "Er", "Er", "Er", "Er", "P", "P", "P", "P", "P", "P", "B", "B", "B", "B", "B", "B", "P", "P", "P", "P", "P", "P", "B", "B", "B", "B", "B", "B", "P", "P", "P", "P", "P", "P", "B", "B", "B", "B", "B", "B", "P", "P", "P", "P", "P", "P", "B", "B", "B", "B", "B", "B", "P", "P", "P", "P", "P", "P", "B", "B", "B", "B", "B", "B", "P", "P", "P", "P", "P", "P", "B", "B", "B", "B", "B", "B", "P", "P", "P", "P", "P", "P", "B", "B", "B", "B", "B", "B", "P", "P", "P", "P", "P", "P", "B", "B", "B", "B", "B", "B", "P", "P", "P", "P", "P", "P", "B", "B", "B", "B", "B", "B", "P", "P", "P", "P", "P", "P", "P", "Er", "Er", "Er", "Er", "Er", "Er", "Si", "Si", "Si", "Si", "Si", "Si", "Er", "Er", "Er", "Er", "Er", "Er", "Si", "Si", "Si", "Si", "Si", "Si", "Er", "Er", "Er", "Er", "Er", "Er"], "cartesian_positions_angstrom": [[2.713, 8.827, -14.409], [4.813, 5.615, -14.367], [0.612, 2.424, -14.298], [0.515, -0.044, -13.854], [2.572, 6.452, -13.826], [4.745, 3.135, -13.741], [4.84, 7.983, -12.76], [2.741, 1.376, -12.522], [0.474, 4.863, -12.554], [3.518, 4.941, -11.687], [6.146, 1.487, -11.627], [1.62, 3.205, -10.378], [1.57, 6.793, -10.272], [1.626, 9.207, -10.268], [4.815, 3.224, -10.156], [4.763, 9.229, -10.172], [4.831, 6.784, -10.16], [0.046, 3.204, -9.11], [3.171, 3.21, -9.105], [6.432, 9.529, -9.098], [3.17, 6.489, -9.09], [3.166, 9.517, -9.062], [0.028, 6.504, -9.061], [3.19, 1.574, -7.999], [0.018, 4.835, -7.998], [0.029, 1.578, -7.99], [3.176, 4.831, -7.984], [0.005, 8.018, -7.852], [3.191, 8.004, -7.851], [4.809, 1.586, -6.858], [4.806, 4.821, -6.856], [1.608, 1.578, -6.826], [1.596, 4.832, -6.823], [4.804, 8.011, -6.754], [1.599, 8.012, -6.736], [1.601, 3.204, -5.702], [1.597, 6.399, -5.646], [1.606, 0.012, -5.647], [4.807, 3.203, -5.716], [4.808, 6.394, -5.663], [4.806, 0.014, -5.663], [3.207, 0.008, -4.524], [3.206, 3.204, -4.556], [3.205, 6.402, -4.527], [6.408, 0.008, -4.527], [6.407, 3.204, -4.556], [6.405, 6.402, -4.523], [3.205, 1.602, -3.399], [3.205, 4.807, -3.399], [3.205, 8.012, -3.399], [6.409, 1.602, -3.399], [6.409, 4.807, -3.399], [6.409, 8.012, -3.399], [4.807, 8.012, -2.266], [4.807, 1.602, -2.266], [4.807, 4.807, -2.266], [1.602, 8.012, -2.266], [1.602, 1.602, -2.266], [1.602, 4.807, -2.266], [4.807, 9.614, -1.133], [4.807, 3.205, -1.133], [4.807, 6.409, -1.133], [1.602, 9.614, -1.133], [1.602, 3.205, -1.133], [1.602, 6.409, -1.133], [0.0, 6.409, 0.0], [0.0, 0.0, 0.0], [0.0, 3.205, 0.0], [3.205, 6.409, 0.0], [3.205, 0.0, 0.0], [3.205, 3.205, 0.0], [0.0, 8.012, 1.133], [0.0, 1.602, 1.133], [0.0, 4.807, 1.133], [3.205, 8.012, 1.133], [3.205, 1.602, 1.133], [3.205, 4.807, 1.133], [1.602, 4.807, 2.266], [1.602, 8.012, 2.266], [1.602, 1.602, 2.266], [4.807, 4.807, 2.266], [4.807, 8.012, 2.266], [4.807, 1.602, 2.266], [1.602, 6.409, 3.399], [1.602, 0.0, 3.399], [1.602, 3.205, 3.399], [4.807, 6.409, 3.399], [4.807, 0.0, 3.399], [4.807, 3.205, 3.399], [3.201, 3.2, 4.536], [3.199, 6.408, 4.531], [3.2, -0.004, 4.545], [0.003, 3.206, 4.546], [0.004, 6.41, 4.534], [0.002, 0.003, 4.537], [3.197, 4.808, 5.658], [3.194, 7.998, 5.681], [3.198, 1.599, 5.684], [0.006, 4.816, 5.682], [0.002, 8.01, 5.665], [0.004, 1.6, 5.687], [4.788, 4.825, 6.788], [4.814, 7.993, 6.792], [4.803, 1.599, 6.813], [1.622, 4.816, 6.822], [1.58, 7.998, 6.826], [1.602, 1.597, 6.848], [4.8, 3.237, 7.913], [4.8, 9.579, 7.923], [4.803, 6.407, 7.946], [1.609, 3.227, 7.971], [1.597, 9.583, 7.984], [1.596, 6.405, 7.983], [6.382, 3.274, 9.057], [3.226, 9.544, 9.095], [6.37, 9.558, 9.085], [3.236, 3.248, 9.089], [3.23, 6.496, 9.115], [6.37, 6.306, 9.122], [6.238, 1.664, 10.073], [3.346, 1.543, 10.132], [3.217, 4.915, 10.184], [6.386, 7.888, 10.196], [3.349, 8.078, 10.43], [6.278, 4.713, 10.43], [1.563, 1.664, 11.302], [1.617, 6.416, 11.794], [5.825, -0.029, 12.018], [3.906, 3.287, 12.031], [4.853, 6.52, 12.775], [2.714, 9.614, 13.053], [0.61, 3.372, 13.077], [2.814, 4.949, 14.09], [0.661, 8.076, 14.11], [4.949, 1.666, 14.149], [0.531, 5.692, 14.649], [4.855, 8.794, 14.696], [2.723, 2.438, 14.715], [2.802, 7.244, 15.838], [4.936, 4.046, 15.831], [0.679, 0.821, 15.859], [1.778, 4.158, 16.87], [3.928, 0.916, 16.905], [6.057, 7.341, 16.901], [6.155, 2.521, 18.06], [1.87, 8.922, 18.071], [4.002, 5.724, 18.048], [6.057, 0.095, 18.659], [1.774, 6.505, 18.632], [3.908, 3.275, 18.645], [4.017, 8.084, 19.788], [6.13, 4.877, 19.791], [1.88, 1.646, 19.834], [2.958, 4.964, 20.805], [5.124, 1.777, 20.904], [0.858, 8.185, 20.872]]}}, {"contact_face": "(111)", "contact_strains_percent": [6.5, -5.4], "area_angstrom2": 61.6, "formula": "B54Er21P62Si18", "electron_barrier_eV": 1.09, "hole_barrier_eV": 0.86, "interface_energy_J_per_m2": 0.76, "rough_electron_barriers_at_the_semiconductors_upper_and_lower_faces_from_the_field_in_its_middle_eV": [1.15, 1.03], "k_mesh": [4, 4, 1], "largest_force_eV_per_angstrom": 0.09, "relaxation_settled": true, "thickest_mixed_layer_angstrom": 1.9, "contact_atoms": 39, "contact_atoms_over_3.6_angstrom_from_the_semiconductors": 22, "structure_from_the_learned_potential": {"lattice_angstrom": [[6.409, 0.0, 0.0], [0.0, 9.614, 0.0], [-1.641, -2.623, 37.037]], "species": ["Er", "Er", "Si", "Si", "Si", "Si", "Er", "Er", "P", "Er", "Er", "Si", "Er", "P", "P", "P", "P", "P", "P", "B", "B", "B", "B", "B", "B", "P", "P", "P", "P", "P", "P", "B", "B", "B", "B", "B", "B", "P", "P", "P", "P", "P", "P", "B", "B", "B", "B", "B", "B", "P", "P", "P", "P", "P", "P", "B", "B", "B", "B", "B", "B", "P", "P", "P", "P", "P", "P", "B", "B", "B", "B", "B", "B", "P", "P", "P", "P", "P", "P", "B", "B", "B", "B", "B", "B", "P", "P", "P", "P", "P", "P", "B", "B", "B", "B", "B", "B", "P", "P", "P", "P", "P", "P", "B", "B", "B", "B", "B", "B", "P", "P", "P", "P", "P", "P", "B", "B", "B", "B", "B", "B", "P", "P", "P", "P", "P", "P", "Si", "Er", "Er", "P", "Er", "Er", "Si", "Si", "Si", "Si", "Er", "Er", "Er", "Er", "Si", "Si", "Si", "Si", "Er", "Er", "Er", "Er", "Si", "Si", "Si", "Si", "Er", "Er"], "cartesian_positions_angstrom": [[0.817, 1.687, -15.733], [4.032, 6.472, -15.535], [6.138, 4.493, -15.464], [2.929, 9.242, -15.409], [3.166, 1.491, -13.829], [6.336, 6.217, -13.626], [2.053, 4.275, -13.375], [5.226, 9.145, -13.283], [0.944, 1.416, -13.014], [5.313, 3.331, -12.944], [2.002, 8.093, -12.657], [4.263, 6.233, -12.473], [2.928, 1.674, -11.018], [4.857, 9.473, -10.375], [1.626, 6.192, -10.246], [1.564, 3.854, -10.225], [4.772, 5.946, -10.196], [1.602, 9.164, -10.168], [4.82, 3.668, -10.145], [6.397, 9.572, -9.148], [3.256, 9.498, -9.134], [0.006, 6.352, -9.102], [0.014, 3.333, -9.062], [3.197, 6.33, -9.051], [3.185, 3.357, -9.035], [0.019, 1.615, -8.058], [3.2, 1.6, -8.016], [6.381, 7.988, -7.984], [3.244, 7.965, -7.956], [6.408, 4.84, -7.844], [3.197, 4.833, -7.81], [4.828, 1.618, -6.879], [1.594, 1.607, -6.862], [1.6, 7.994, -6.844], [4.818, 7.983, -6.799], [4.812, 4.819, -6.728], [1.593, 4.824, -6.724], [1.598, 3.186, -5.666], [1.601, 6.432, -5.642], [1.601, -0.0, -5.711], [4.812, 3.186, -5.668], [4.809, 6.42, -5.627], [4.812, 0.006, -5.709], [3.206, 0.004, -4.559], [3.206, 3.193, -4.534], [3.202, 6.419, -4.514], [6.411, 0.003, -4.556], [6.41, 3.193, -4.529], [6.413, 6.418, -4.511], [3.205, 1.602, -3.399], [3.205, 4.807, -3.399], [3.205, 8.012, -3.399], [6.409, 1.602, -3.399], [6.409, 4.807, -3.399], [6.409, 8.012, -3.399], [4.807, 8.012, -2.266], [4.807, 1.602, -2.266], [4.807, 4.807, -2.266], [1.602, 8.012, -2.266], [1.602, 1.602, -2.266], [1.602, 4.807, -2.266], [4.807, 9.614, -1.133], [4.807, 3.205, -1.133], [4.807, 6.409, -1.133], [1.602, 9.614, -1.133], [1.602, 3.205, -1.133], [1.602, 6.409, -1.133], [0.0, 6.409, 0.0], [0.0, 0.0, 0.0], [0.0, 3.205, 0.0], [3.205, 6.409, 0.0], [3.205, 0.0, 0.0], [3.205, 3.205, 0.0], [0.0, 8.012, 1.133], [0.0, 1.602, 1.133], [0.0, 4.807, 1.133], [3.205, 8.012, 1.133], [3.205, 1.602, 1.133], [3.205, 4.807, 1.133], [1.602, 4.807, 2.266], [1.602, 8.012, 2.266], [1.602, 1.602, 2.266], [4.807, 4.807, 2.266], [4.807, 8.012, 2.266], [4.807, 1.602, 2.266], [1.602, 6.409, 3.399], [1.602, 0.0, 3.399], [1.602, 3.205, 3.399], [4.807, 6.409, 3.399], [4.807, 0.0, 3.399], [4.807, 3.205, 3.399], [3.202, 3.211, 4.534], [3.192, 6.406, 4.533], [3.194, -0.007, 4.534], [0.003, 3.213, 4.536], [0.011, 6.41, 4.532], [0.011, -0.006, 4.536], [3.196, 4.814, 5.681], [3.185, 7.998, 5.674], [3.19, 1.602, 5.653], [0.016, 4.82, 5.678], [0.014, 8.001, 5.676], [0.007, 1.604, 5.657], [4.803, 7.989, 6.76], [4.798, 1.581, 6.751], [4.814, 4.845, 6.786], [1.601, 1.622, 6.812], [1.605, 4.806, 6.856], [1.6, 7.996, 6.865], [4.805, 3.204, 7.821], [4.78, 9.567, 7.868], [1.577, 0.044, 7.954], [4.832, 6.452, 7.956], [1.594, 3.199, 8.021], [1.63, 6.37, 8.048], [6.341, 9.602, 9.023], [3.2, 9.587, 9.043], [3.298, 3.246, 9.045], [6.301, 3.179, 9.049], [-0.006, 6.413, 9.166], [3.287, 6.436, 9.173], [3.606, 1.596, 10.059], [5.886, 1.558, 10.175], [6.076, 4.724, 10.227], [0.131, 8.084, 10.24], [3.659, 4.779, 10.263], [3.134, 8.082, 10.299], [2.982, 1.737, 12.271], [5.054, 9.188, 12.307], [1.784, 4.638, 12.455], [6.155, 6.513, 12.759], [1.827, 8.377, 12.905], [5.07, 3.768, 12.96], [0.761, 1.758, 13.17], [3.972, 6.498, 13.425], [1.025, 3.426, 15.053], [4.192, 8.249, 15.083], [3.12, 1.421, 15.167], [6.313, 6.227, 15.41], [3.103, 5.315, 15.938], [6.318, 0.558, 15.798], [5.208, 3.332, 15.998], [1.996, 8.166, 16.026], [5.422, 5.072, 17.895], [2.248, 0.314, 17.766], [1.137, 3.095, 18.005], [4.333, 7.904, 18.019], [1.147, 6.999, 18.672], [4.355, 2.205, 18.629], [3.228, 4.979, 18.899], [0.05, 0.215, 18.772], [3.478, 6.744, 20.653], [0.298, 1.973, 20.624], [5.59, 4.738, 20.833], [2.389, 9.594, 20.704]]}, "structure_relaxed_in_r2scan": {"lattice_angstrom": [[6.409, 0.0, 0.0], [0.0, 9.614, 0.0], [-1.604, -2.551, 36.888]], "species": ["Er", "Er", "Si", "Si", "Si", "Si", "Er", "Er", "P", "Er", "Er", "Si", "Er", "P", "P", "P", "P", "P", "P", "B", "B", "B", "B", "B", "B", "P", "P", "P", "P", "P", "P", "B", "B", "B", "B", "B", "B", "P", "P", "P", "P", "P", "P", "B", "B", "B", "B", "B", "B", "P", "P", "P", "P", "P", "P", "B", "B", "B", "B", "B", "B", "P", "P", "P", "P", "P", "P", "B", "B", "B", "B", "B", "B", "P", "P", "P", "P", "P", "P", "B", "B", "B", "B", "B", "B", "P", "P", "P", "P", "P", "P", "B", "B", "B", "B", "B", "B", "P", "P", "P", "P", "P", "P", "B", "B", "B", "B", "B", "B", "P", "P", "P", "P", "P", "P", "B", "B", "B", "B", "B", "B", "P", "P", "P", "P", "P", "P", "Si", "Er", "Er", "P", "Er", "Er", "Si", "Si", "Si", "Si", "Er", "Er", "Er", "Er", "Si", "Si", "Si", "Si", "Er", "Er", "Er", "Er", "Si", "Si", "Si", "Si", "Er", "Er"], "cartesian_positions_angstrom": [[0.788, 1.636, -15.64], [4.012, 6.442, -15.486], [6.109, 4.442, -15.422], [2.882, 9.174, -15.358], [3.13, 1.468, -13.76], [6.32, 6.196, -13.561], [2.007, 4.235, -13.349], [5.177, 9.124, -13.261], [0.916, 1.432, -12.95], [5.256, 3.309, -12.94], [1.972, 8.08, -12.618], [4.219, 6.211, -12.474], [2.936, 1.66, -11.005], [4.876, 9.466, -10.383], [1.622, 6.178, -10.233], [1.584, 3.84, -10.236], [4.758, 5.966, -10.194], [1.595, 9.217, -10.162], [4.832, 3.661, -10.162], [6.393, 9.583, -9.136], [3.262, 9.508, -9.133], [-0.002, 6.364, -9.116], [0.027, 3.332, -9.083], [3.194, 6.344, -9.055], [3.192, 3.351, -9.052], [0.02, 1.627, -8.053], [3.212, 1.606, -8.018], [6.383, 7.989, -7.981], [3.243, 7.972, -7.958], [6.408, 4.841, -7.863], [3.201, 4.834, -7.829], [4.828, 1.625, -6.878], [1.602, 1.614, -6.872], [1.603, 7.996, -6.844], [4.817, 7.98, -6.801], [4.813, 4.821, -6.737], [1.595, 4.828, -6.738], [1.602, 3.19, -5.675], [1.603, 6.433, -5.646], [1.603, 0.005, -5.717], [4.812, 3.192, -5.669], [4.812, 6.421, -5.631], [4.814, 0.006, -5.712], [3.206, 0.006, -4.559], [3.204, 3.195, -4.535], [3.205, 6.416, -4.516], [6.413, 0.005, -4.556], [6.413, 3.194, -4.532], [6.413, 6.416, -4.514], [3.205, 1.602, -3.399], [3.205, 4.807, -3.399], [3.205, 8.012, -3.399], [6.409, 1.602, -3.399], [6.409, 4.807, -3.399], [6.409, 8.012, -3.399], [4.807, 8.012, -2.266], [4.807, 1.602, -2.266], [4.807, 4.807, -2.266], [1.602, 8.012, -2.266], [1.602, 1.602, -2.266], [1.602, 4.807, -2.266], [4.807, 9.614, -1.133], [4.807, 3.205, -1.133], [4.807, 6.409, -1.133], [1.602, 9.614, -1.133], [1.602, 3.205, -1.133], [1.602, 6.409, -1.133], [0.0, 6.409, 0.0], [0.0, 0.0, 0.0], [0.0, 3.205, 0.0], [3.205, 6.409, 0.0], [3.205, 0.0, 0.0], [3.205, 3.205, 0.0], [0.0, 8.012, 1.133], [0.0, 1.602, 1.133], [0.0, 4.807, 1.133], [3.205, 8.012, 1.133], [3.205, 1.602, 1.133], [3.205, 4.807, 1.133], [1.602, 4.807, 2.266], [1.602, 8.012, 2.266], [1.602, 1.602, 2.266], [4.807, 4.807, 2.266], [4.807, 8.012, 2.266], [4.807, 1.602, 2.266], [1.602, 6.409, 3.399], [1.602, 0.0, 3.399], [1.602, 3.205, 3.399], [4.807, 6.409, 3.399], [4.807, 0.0, 3.399], [4.807, 3.205, 3.399], [3.201, 3.214, 4.539], [3.19, 6.404, 4.539], [3.191, -0.006, 4.537], [0.005, 3.211, 4.542], [0.011, 6.41, 4.535], [0.013, -0.006, 4.541], [3.195, 4.816, 5.692], [3.183, 7.998, 5.677], [3.185, 1.604, 5.654], [0.016, 4.822, 5.684], [0.012, 7.997, 5.68], [0.006, 1.603, 5.665], [4.8, 7.991, 6.77], [4.789, 1.581, 6.754], [4.816, 4.839, 6.798], [1.603, 1.615, 6.827], [1.602, 4.809, 6.874], [1.599, 7.999, 6.874], [4.804, 3.196, 7.831], [4.777, 9.576, 7.868], [1.576, 0.031, 7.964], [4.834, 6.447, 7.96], [1.59, 3.198, 8.021], [1.628, 6.385, 8.063], [6.332, 9.6, 9.034], [3.205, 9.58, 9.062], [3.292, 3.238, 9.058], [6.293, 3.168, 9.067], [-0.011, 6.421, 9.195], [3.298, 6.436, 9.195], [3.596, 1.599, 10.073], [5.899, 1.549, 10.178], [6.066, 4.716, 10.235], [0.034, 8.102, 10.256], [3.666, 4.767, 10.262], [3.205, 8.07, 10.314], [2.979, 1.684, 12.304], [5.075, 9.174, 12.396], [1.771, 4.624, 12.462], [6.16, 6.465, 12.738], [1.856, 8.371, 12.866], [5.074, 3.726, 12.984], [0.76, 1.714, 13.202], [3.949, 6.475, 13.396], [1.05, 3.445, 15.041], [4.217, 8.268, 15.083], [3.132, 1.42, 15.171], [6.312, 6.247, 15.363], [3.124, 5.301, 15.892], [6.345, 0.55, 15.797], [5.22, 3.32, 15.977], [2.007, 8.152, 16.001], [5.444, 5.122, 17.846], [2.253, 0.328, 17.741], [1.14, 3.098, 17.947], [4.333, 7.916, 17.963], [1.164, 7.025, 18.633], [4.377, 2.248, 18.586], [3.243, 4.996, 18.825], [0.057, 0.226, 18.744], [3.485, 6.785, 20.572], [0.324, 2.038, 20.542], [5.581, 4.777, 20.762], [2.388, 9.636, 20.638]]}}], "notes_on_the_results": {"notes": ["in cells 1 and 2 the two interfaces together are rich in the semiconductor's anions, as the search could choose among a face's endings and add atoms; a real contact with fewer to draw on could have another barrier", "in 1 of its 2 cells the two crystals have mixed, so the interface isn't abrupt: the barrier there is that of the mixed layer found, and not of the contact's own crystal and face, and the interface energy includes the heat of that reaction, as far as this thin cell and short search let it go", "the search could add or remove atoms at the chemical potentials given, as if from a reservoir, and the interface energy includes what that gained; had the two crystals been their only source, with pure elements left over, the same cells would give 1.65 J/m², or less if those elements reacted in turn"]}, "run_times": ["structure search with the learned potential PET-MAD, 2 runs (155 to 156 atoms): 485 to 727 s each on 16 vCPUs (AMD EPYC, Intel Xeon).", "r²SCAN relaxation in our DFT code, 2 runs (155 to 156 atoms): 84 to 275 s each on 16 vCPUs (AMD EPYC, Intel Xeon).", "r²SCAN single point in our DFT code (156 atoms): 484 s on 16 vCPUs (Intel Xeon).", "r²SCAN single point in our DFT code (155 atoms): 111 s on 16 vCPUs (AMD EPYC)."]}